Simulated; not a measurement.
{"formula": "YAu2In4", "space_group": "P2_1/m", "property": "electric field gradients and quadrupole couplings", "method": {"name": "r²SCAN", "program": "dft", "known_error": "These runs use's own PAW data, which differ from the ground state's."}, "notes": ["The gradients are for atoms at rest. Vzz is the tensor's principal value of largest size. A coupling is the size of eQVzz/h, for the isotope's tabulated quadrupole moment Q (Stone, IAEA, INDC(NDS)-0833, 2021). A site's number counts its element's sites in the structure's order.", "Spin–orbit coupling is left out, which can move the gradients at and beside Au and In. In our tests it moved some heavy elements' by next to nothing, and Bi's in Bi₂Se₃ by over half."], "caution": "Some of these results are doubtful; see the notes after them.", "values": {"sites": {"Y": {"Vzz_1e21_V_per_m2": 5.59, "asymmetry": 0.1}, "Au1": {"Vzz_1e21_V_per_m2": 6.37, "asymmetry": 0.17, "Vzz_axis": "at 34° to its shortest bond (to In)", "isotope": "197Au", "quadrupole_coupling_size_MHz": 84.2, "highest_NQR_line_MHz": 42.3}, "Au2": {"Vzz_1e21_V_per_m2": -6.0, "asymmetry": 0.98, "isotope": "197Au", "quadrupole_coupling_size_MHz": 79.3, "highest_NQR_line_MHz": 45.6}, "In1": {"Vzz_1e21_V_per_m2": 6.99, "asymmetry": 0.44, "isotope": "115In", "quadrupole_coupling_size_MHz": 130, "highest_NQR_line_MHz": 21.4}, "In2": {"Vzz_1e21_V_per_m2": 9.33, "asymmetry": 0.46, "isotope": "115In", "quadrupole_coupling_size_MHz": 174, "highest_NQR_line_MHz": 28.5}, "In3": {"Vzz_1e21_V_per_m2": 6.57, "asymmetry": 0.87, "isotope": "115In", "quadrupole_coupling_size_MHz": 123, "highest_NQR_line_MHz": 19.1}, "In4": {"Vzz_1e21_V_per_m2": -9.47, "asymmetry": 0.05, "isotope": "115In", "quadrupole_coupling_size_MHz": 177, "highest_NQR_line_MHz": 29.4}}}, "structure": {"cell": {"a": 7.666, "b": 4.502, "c": 9.658, "beta": 107.6}, "sites": [["Y", "2e", 0.1719, 0.25, 0.2886], ["Au", "2e", 0.7219, 0.25, 0.923], ["Au", "2e", 0.7256, 0.25, 0.4422], ["In", "2e", 0.0924, 0.25, 0.6236], ["In", "2e", 0.0961, 0.25, 0.9286], ["In", "2e", 0.5058, 0.25, 0.6315], ["In", "2e", 0.5338, 0.25, 0.1307]], "relaxed_in": "r²SCAN", "starting_structure": "a calculated one from the Alexandria database"}, "ground_state": {"method": "r²SCAN", "program": "dft", "energy_above_hull_meV_per_atom": 43, "magnetic_order": "none"}, "notes_on_the_results": {"notes": ["At Au1, a coarser mesh of k-points changes the gradient by 5%.", "At Au2, a coarser mesh of k-points changes the gradient by 7%.", "By Löwdin's projections in the DFT code, Au1's d orbitals hold 9.59 electrons, and dxy + dx²−y² − (dxz + dyz)/2 − dz² is −0.01, with z along the axis of Vzz; Au2's d orbitals hold 9.59 electrons, and dxy + dx²−y² − (dxz + dyz)/2 − dz² is +0.02, with z along the axis of Vzz. These counts move charge from anions to cations, so they compare only between sites with like neighbours, and to about 0.03 electron. A positive imbalance makes Vzz more positive, but uneven p orbitals, which aren't counted, often outweigh it.", "The gradient at Au1 and Au2 is less sure than the known error says. Those of linear gold(I) were 11 to 38% too small, and those of square-planar gold(III) up to 1.9 mm/s off, most of all where the measured one is near zero.", "At Y, In1, In2, In3 and In4, a coarser mesh of k-points may change the gradient by up to a quarter, or by 0.04 × 10²¹ V/m² where it is small.", "Where the asymmetry is near 1, Vzz's sign and axis say little."]}, "run_times": {"this_property": ["r²SCAN single point with electric field gradients (14 atoms, 588 k-points): 55 s on 16 vCPUs (Intel Xeon).", "r²SCAN single point with electric field gradients on a coarser k-mesh as a check (14 atoms, 280 k-points): 74 s on 4 vCPUs (Intel Xeon).", "r²SCAN single point (14 atoms, 280 k-points): 19 s on 16 vCPUs (AMD EPYC).", "Together these used 25 vCPU-minutes."]}}